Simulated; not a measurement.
{"formula": "EuGa2Se4", "space_group": "Fddd", "property": "a calculation that gave no result", "of": "relaxed structure and ground state", "method": {"name": "r²SCAN", "program": "ABINIT 10.8.3", "in_general": "The crystal is relaxed with density functional theory in ABINIT, a plane-wave PAW code, using r²SCAN, a meta-GGA functional, with spin. DFT starts from a learned potential's guess (PET-MAD or PET-OMat) where that lies near the starting structure, and from the starting structure too where the guess goes far. A few collinear magnetic orders are tried wherever a moment survives, and the relaxation keeps the starting symmetry unless such an order lowers it. All this is at 0 K, for perfectly ordered crystals, without zero-point energy, spin–orbit coupling, a Hubbard U or long-range dispersion forces. ABINIT's PAW files are the JTH set, which was made with PBE."}, "notes": ["Its times may leave out other runs that it had begun."], "structure": {"relaxed_in": null, "starting_structure": "a measured one from the Crystallography Open Database", "before_relaxation": {"space_group": "Fddd", "origin_choice": 2, "cell": {"a": 12.736, "b": 21.336, "c": 21.579}, "sites": [["Eu", "8a", 0.125, 0.125, 0.125], ["Eu", "8b", 0.125, 0.125, 0.625], ["Eu", "16g", 0.125, 0.125, 0.3731], ["Ga", "32h", 0.0842, 0.3044, 0.2498], ["Ga", "32h", 0.1233, 0.2614, 0.7506], ["Se", "32h", 0.0012, 0.2502, 0.3352], ["Se", "32h", 0.0014, 0.2502, 0.665], ["Se", "32h", 0.0008, 0.3432, 0.4986], ["Se", "32h", 0.0148, 0.0813, 0.751]]}}, "notes_on_the_results": {"notes": ["It was stopped before it finished."]}, "run_times": {"this_calculation": ["The learned potential PET-OMat, first guess at the structure, which DFT may not use (56 atoms): 11 s on 4 vCPUs (AMD EPYC).", "ABINIT, r²SCAN single point, unfinished (56 atoms, 4 k-points, spin-polarised, light settings): 8.0 h on 16 vCPUs (AMD EPYC).", "Together these used 128 vCPU-hours."]}}